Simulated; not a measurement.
{"formula": "FrNiCoF6", "space_group": "Imma", "property": "orbital make-up of the electronic states", "method": {"name": "r²SCAN+U (U = 2.4 eV on Ni and 2.3 eV on Co), with Löwdin's projections of the states", "program": "our DFT code", "known_error": "In our tests on eleven compounds of Cr to Ni, VASP's U, which acts on other orbitals than our DFT code's, gave the d states 1 to 9 points more of the valence edge, in one made the lowest empty state another band's, and moved the d states' centre up by up to 0.4 eV and the anion's p down by up to 0.6 in the five where those were compared, while another choice of orbitals often changes a share by 10 to 60% of itself."}, "notes": ["Our DFT code projects the states on free atoms' orbitals, made orthogonal by Löwdin's method, and our own script averages over energy, so counts and shares are approximate.", "A shell's centre is the mean energy of the middle 80% of its filled states, over all its element's atoms, and its marks are the means around their 10% and 90% points. Its count includes its share of the bonds, so a formally empty shell has one too.", "What a shell has below the lowest energy that is counted, as in the 2s bands of N, O and F, is left out, so its count can be short.", "Energies are from the valence-band top, and states are counted down to −12 eV. A shell may have gaps between its marks, so its centre is a mean and needn't be a level. Weight in a distant band can pull a mark far out, and the centre too.", "The U lowers the filled states of the shell that it acts on and raises the empty ones, so these figures depend on its size.", "The shares of the highest filled and the lowest empty state are means over any states that are degenerate with them. Those within 0.3 eV can differ, since a flatter band nearby can outweigh that state.", "The rest of the states lies in shells that aren't named, such as most elements' outer s, or in no orbital, as between the atoms. Most metals' empty p shells aren't projected on, so their neighbours' counts and shares take in part of that weight.", "The values leave out spin–orbit coupling.", "The remaining notes are on the crystal's structure and ground state.", "Nearly all the compounds of Fr from which the hull is built are copies of like elements' compounds, so a missing competing phase is likelier than usual.", "In our tests on five chlorides and bromides, the gap in r²SCAN with a U was up to 1.5 eV too narrow. We have tested no fluoride, whose gap may be several eV too narrow.", "r²SCAN+U can choose the wrong magnetic order, or give one to a crystal that really has none."], "caution": "The crystal's structure or ground state is in some doubt; see the notes after the results.", "values": {"filled_shells": {"Ni 3d": {"electrons_per_atom": 8.1, "centre_eV": -1.84, "lower_mark_eV": -4.9, "upper_mark_eV": -0.5}, "Co 3d": {"electrons_per_atom": 6.6, "centre_eV": -5.41, "lower_mark_eV": -7.6, "upper_mark_eV": -1.6}, "F 2p": {"electrons_per_atom": 5.7, "centre_eV": -3.36, "lower_mark_eV": -5.6, "upper_mark_eV": -1.6}}, "shares_within_0.3_eV_of_the_valence_band_top_percent": {"Ni 3d": 56, "F 2p": 40, "Co 3d": 2, "the rest": 2}, "shares_within_0.3_eV_of_the_conduction_band_bottom_percent": {"Co 3d": 86, "F 2p": 12, "Ni 3d": 1, "the rest": 1}, "shares_of_the_highest_filled_state_percent": {"F 2p": 53, "Ni 3d": 44, "the rest": 3}, "shares_of_the_lowest_empty_state_percent": {"Co 3d": 84, "F 2p": 13, "Ni 3d": 1, "the rest": 2}, "other_spins_edge_below_the_valence_band_top_eV": 0.13, "other_spins_edge_above_the_conduction_band_bottom_eV": 3.66, "top_and_bottom_have_opposite_spins": false}, "structure": {"cell": {"a": 7.336, "b": 7.313, "c": 10.282}, "sites": [["Fr", "4e", 0, 0.25, 0.6295], ["Ni", "4a", 0, 0, 0], ["Co", "4c", 0.25, 0.25, 0.25], ["F", "4e", 0, 0.25, 0.3183], ["F", "4e", 0, 0.25, 0.9296], ["F", "16j", 0.1956, 0.0619, 0.1292]], "relaxed_in": "r²SCAN+U (U = 2.4 eV on Ni and 2.3 eV on Co)", "starting_structure": "a guess, made by putting other elements into another crystal's structure, with its cell estimated from like compounds, by learned potentials and a fit to DFT's volumes"}, "ground_state": {"method": "r²SCAN+U", "program": "our DFT code", "energy_above_hull_meV_per_atom": 0, "magnetic_order": "ferrimagnetic"}, "notes_on_the_results": {"notes": ["The remaining notes are on the crystal's structure and ground state.", "The electrons with a U may settle in several states, and this is the lowest that a search found in this cell."]}, "run_times": {"this_property": ["Our DFT code, r²SCAN+U single point with density of states (18 atoms, 5×5×5 k-mesh, 11×11×11 k-mesh for the density of states, spin-polarised): 2.6 min on 16 vCPUs (Intel Xeon)."]}}